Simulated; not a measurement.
{"series": "Guests between the atoms in GeO2 (P4_2/mnm)", "what_changes": "the guest", "about": "These values are gathered from the members' own records, and the series may have further members that aren't given here. A pair of members is compared in the methods that have both. The methods disagree on it if two put it in opposite orders, each by more than any stated margin, and it's otherwise too close to tell if one is within that margin. Signs are counted likewise. A percentage is null where the mean size is within the margin. Agreement between methods doesn't show that they're right.", "quantities": [{"quantity": "the donor level, at which it stops being positive, in eV below the conduction-band bottom", "methods_and_checks": ["Each member is one guest atom in a supercell at one k-point, corrected for the cell's size, and usually by a larger cell in r²SCAN, which in narrow gaps has four. With VASP its structures were searched for in PBEsol and relaxed in r²SCAN, with rVV10 where that is named. The hybrids HSE06 and DD-RSH-CAM, in our DFT code, start mainly from those and from each other's, and r²SCAN's levels are set against HSE06's band edges, so the three aren't independent. Spin–orbit coupling is left out. Where an element has several sites, members may be on different ones. A value that isn't settled is left out, and the members' own records have further doubts. On 104 measured levels r²SCAN was 14% of the gap off on average, which passed our mark. It missed on 3d metals on a site and in Ge. On 105 measured levels HSE06 was 13% of the gap off on average, which passed our mark. It missed on 3d metals on a site, on interstitials and in Ge. On 98 measured levels DD-RSH-CAM was 16% of the gap off on average, which passed our mark. It missed on 3d metals on a site, on interstitials, in Ge, on single acceptors, on interstitial hydrogen and on 3d metals. The tests of the method as it's run here weren't blind: the calculation, and our rules for which values count, were refined after results on those cases had been seen, though nothing was fitted to them. In earlier blind tests against measurement, all three passed our mark on hydrogen and missed it on single donors, and r²SCAN passed it on 3d metals and missed it on single acceptors. A level in the gap is never negative, so the tally of signs says nothing here."], "members": [{"member": "H", "note": "A hydrogen-like model gives it in each method.", "r²SCAN": 0.02, "HSE06": 0.02, "DD-RSH-CAM": 0.02}, {"member": "Li", "note": "A hydrogen-like model gives it in each method.", "r²SCAN": 0.02, "HSE06": 0.02, "DD-RSH-CAM": 0.02}, {"member": "B", "note": "A hydrogen-like model gives it in each method.", "r²SCAN": 0.02, "HSE06": 0.02, "DD-RSH-CAM": 0.02}, {"member": "C", "note": "It is (+2/0) in each method.", "r²SCAN": 0.42, "HSE06": 0.36, "DD-RSH-CAM": 0.79}, {"member": "N", "note": "It is (+3/0) in DD-RSH-CAM.", "r²SCAN": 2.05, "HSE06": 2.06, "DD-RSH-CAM": 2.51}, {"member": "F", "note": "It is (+1/−1) in each method. At a charge of +2 and +1 it has taken one O's site in r²SCAN, so the atom without a site is the host's.", "r²SCAN": 1.48, "HSE06": 1.25, "DD-RSH-CAM": 1.42}, {"member": "Na", "note": "A hydrogen-like model gives it in each method.", "r²SCAN": 0.02, "HSE06": 0.02, "DD-RSH-CAM": 0.02}, {"member": "Mg", "note": "A hydrogen-like model gives it in each method.", "r²SCAN": 0.02, "HSE06": 0.02, "DD-RSH-CAM": 0.02}, {"member": "Al", "note": "None is counted, though there may be one, in r²SCAN. It isn't settled in HSE06 and DD-RSH-CAM."}, {"member": "Si", "note": "A hydrogen-like model gives it in each method.", "r²SCAN": 0.02, "HSE06": 0.02, "DD-RSH-CAM": 0.02}, {"member": "P", "note": "A hydrogen-like model gives it in each method.", "r²SCAN": 0.02, "HSE06": 0.02, "DD-RSH-CAM": 0.02}, {"member": "Cl", "note": "It is (+1/−1) in each method. It was also given starting structures that our other runs suggested, which other members may have lacked. At a charge of +1 it has taken one O's site in r²SCAN, so the atom without a site is the host's.", "r²SCAN": 0.35, "HSE06": 0.16, "DD-RSH-CAM": 0.32}, {"member": "Ar", "note": "It is (+2/0) in each method. At a charge of +2 it has taken one O's site in r²SCAN, so the atom without a site is the host's. Its charges are probably the host's.", "r²SCAN": 1.77, "HSE06": 1.58, "DD-RSH-CAM": 1.84}, {"member": "K", "note": "A hydrogen-like model gives it in each method.", "r²SCAN": 0.02, "HSE06": 0.02, "DD-RSH-CAM": 0.02}, {"member": "Cr", "note": "None is counted, though there may be one, in r²SCAN. It isn't settled in HSE06 and DD-RSH-CAM."}, {"member": "Cu", "note": "A hydrogen-like model gives it in each method.", "r²SCAN": 0.02, "HSE06": 0.02, "DD-RSH-CAM": 0.02}, {"member": "Zn", "note": "A hydrogen-like model gives it in HSE06 and DD-RSH-CAM. None is counted, though there may be one, in r²SCAN.", "HSE06": 0.02, "DD-RSH-CAM": 0.02}, {"member": "As", "note": "A hydrogen-like model gives it in each method. At a charge of +5 it has taken one Ge's site in r²SCAN, so the atom without a site is the host's.", "r²SCAN": 0.02, "HSE06": 0.02, "DD-RSH-CAM": 0.02}, {"member": "Mo", "note": "None is counted, though there may be one, in r²SCAN. It isn't settled in HSE06 and DD-RSH-CAM. It was also given starting structures that our other runs suggested, which other members may have lacked. At a charge of +5 and +4 it has taken one Ge's site in r²SCAN, so the atom without a site is the host's."}, {"member": "Pd", "note": "It was also given starting structures that our other runs suggested, which other members may have lacked. At a charge of +4 it has taken one Ge's site in r²SCAN, so the atom without a site is the host's.", "r²SCAN": 0.77, "HSE06": 0.71, "DD-RSH-CAM": 0.84}, {"member": "Ag", "note": "A hydrogen-like model gives it in each method.", "r²SCAN": 0.02, "HSE06": 0.02, "DD-RSH-CAM": 0.02}, {"member": "Ta", "note": "None is counted, though there may be one, in r²SCAN. It isn't settled in HSE06 and DD-RSH-CAM. It was also given starting structures that our other runs suggested, which other members may have lacked. At a charge of +5 and +3 it has taken one Ge's site in r²SCAN, so the atom without a site is the host's."}, {"member": "W", "note": "None is counted, though there may be one, in r²SCAN. It isn't settled in HSE06 and DD-RSH-CAM. It was also given starting structures that our other runs suggested, which other members may have lacked. At a charge of +6, +5, +4, +3 and +2 it has taken one Ge's site in r²SCAN, so the atom without a site is the host's."}, {"member": "Pt", "note": "It was also given starting structures that our other runs suggested, which other members may have lacked. At a charge of +4 it has taken one Ge's site in r²SCAN, so the atom without a site is the host's.", "r²SCAN": 0.83, "HSE06": 0.42, "DD-RSH-CAM": 0.45}, {"member": "Au", "note": "A hydrogen-like model gives it in each method. It was also given starting structures that our other runs suggested, which other members may have lacked. At a charge of +5 it has taken one Ge's site in r²SCAN, so the atom without a site is the host's.", "r²SCAN": 0.02, "HSE06": 0.02, "DD-RSH-CAM": 0.02}], "agreement": {"margin": 0.05, "all methods": {"on_each_member's_sign": {"agree": 7, "disagree": 0, "too_close_to_tell": 13}, "on_each_pair's_order": {"agree": 109, "disagree": 2, "too_close_to_tell": 79}}, "DD-RSH-CAM against HSE06": {"on_each_member's_sign": {"agree": 7, "disagree": 0, "too_close_to_tell": 13}, "on_each_pair's_order": {"agree": 110, "disagree": 1, "too_close_to_tell": 79}, "mean_difference": 0.0815, "mean_absolute_difference_as_percent_of_the_mean_size": 24.0, "mean_absolute_difference_in_changes_between_members_as_percent_of_their_mean_size": 24.8}, "r²SCAN against HSE06": {"on_each_member's_sign": {"agree": 7, "disagree": 0, "too_close_to_tell": 12}, "on_each_pair's_order": {"agree": 104, "disagree": 1, "too_close_to_tell": 66}, "mean_difference": 0.0595, "mean_absolute_difference_as_percent_of_the_mean_size": 17.0, "mean_absolute_difference_in_changes_between_members_as_percent_of_their_mean_size": 18.2}}}, {"quantity": "the acceptor level, at which it turns negative, in eV above the valence-band top", "methods_and_checks": ["Each member is one guest atom in a supercell at one k-point, corrected for the cell's size, and usually by a larger cell in r²SCAN, which in narrow gaps has four. With VASP its structures were searched for in PBEsol and relaxed in r²SCAN, with rVV10 where that is named. The hybrids HSE06 and DD-RSH-CAM, in our DFT code, start mainly from those and from each other's, and r²SCAN's levels are set against HSE06's band edges, so the three aren't independent. Spin–orbit coupling is left out. Where an element has several sites, members may be on different ones. A value that isn't settled is left out, and the members' own records have further doubts. On 104 measured levels r²SCAN was 14% of the gap off on average, which passed our mark. It missed on 3d metals on a site and in Ge. On 105 measured levels HSE06 was 13% of the gap off on average, which passed our mark. It missed on 3d metals on a site, on interstitials and in Ge. On 98 measured levels DD-RSH-CAM was 16% of the gap off on average, which passed our mark. It missed on 3d metals on a site, on interstitials, in Ge, on single acceptors, on interstitial hydrogen and on 3d metals. The tests of the method as it's run here weren't blind: the calculation, and our rules for which values count, were refined after results on those cases had been seen, though nothing was fitted to them. In earlier blind tests against measurement, all three passed our mark on hydrogen and missed it on single donors, and r²SCAN passed it on 3d metals and missed it on single acceptors. A level in the gap is never negative, so the tally of signs says nothing here."], "members": [{"member": "H", "note": "None was found in each method."}, {"member": "Li", "note": "None was found in each method."}, {"member": "B", "note": "None was found in each method."}, {"member": "C", "note": "None is counted, though there may be one, in each method."}, {"member": "N", "r²SCAN": 3.05, "HSE06": 3.03, "DD-RSH-CAM": 4.21}, {"member": "F", "note": "It is (+1/−1) in each method. At a charge of +2 and +1 it has taken one O's site in r²SCAN, so the atom without a site is the host's.", "r²SCAN": 2.28, "HSE06": 2.53, "DD-RSH-CAM": 3.77}, {"member": "Na", "note": "None was found in each method."}, {"member": "Mg", "note": "None is counted, though there may be one, in each method."}, {"member": "Al", "note": "None is counted, though there may be one, in r²SCAN. It isn't settled in HSE06 and DD-RSH-CAM."}, {"member": "Si", "note": "None is counted, though there may be one, in each method."}, {"member": "P", "note": "None was found in each method."}, {"member": "Cl", "note": "It is (+1/−1) in each method. It was also given starting structures that our other runs suggested, which other members may have lacked. At a charge of +1 it has taken one O's site in r²SCAN, so the atom without a site is the host's.", "r²SCAN": 3.41, "HSE06": 3.62, "DD-RSH-CAM": 4.88}, {"member": "Ar", "note": "None is counted, though there may be one, in each method. At a charge of +2 it has taken one O's site in r²SCAN, so the atom without a site is the host's. Its charges are probably the host's."}, {"member": "K", "note": "None was found in each method."}, {"member": "Ti", "note": "None is counted, though there may be one, in each method. It was also given starting structures that our other runs suggested, which other members may have lacked. At a charge of +4, +2 and +1 it has taken one Ge's site in r²SCAN, so the atom without a site is the host's."}, {"member": "Cr", "note": "None is counted, though there may be one, in each method."}, {"member": "Mn", "note": "None is counted, though there may be one, in each method."}, {"member": "Fe", "note": "None is counted, though there may be one, in each method. It has no larger supercell."}, {"member": "Co", "note": "None is counted, though there may be one, in each method."}, {"member": "Cu", "note": "None was found in r²SCAN and HSE06. None is counted, though there may be one, in DD-RSH-CAM."}, {"member": "Zn", "note": "None is counted, though there may be one, in each method."}, {"member": "As", "note": "None was found in HSE06 and DD-RSH-CAM. None is counted, though there may be one, in r²SCAN. At a charge of +5 it has taken one Ge's site in r²SCAN, so the atom without a site is the host's."}, {"member": "Mo", "note": "None is counted, though there may be one, in r²SCAN. It isn't settled in HSE06 and DD-RSH-CAM. It was also given starting structures that our other runs suggested, which other members may have lacked. At a charge of +5 and +4 it has taken one Ge's site in r²SCAN, so the atom without a site is the host's."}, {"member": "Ru", "note": "None is counted, though there may be one, in r²SCAN and DD-RSH-CAM. It isn't settled in HSE06. It was also given starting structures that our other runs suggested, which other members may have lacked. At a charge of +5 and +4 it has taken one Ge's site in r²SCAN, so the atom without a site is the host's."}, {"member": "Pd", "note": "None is counted, though there may be one, in each method. It was also given starting structures that our other runs suggested, which other members may have lacked. At a charge of +4 it has taken one Ge's site in r²SCAN, so the atom without a site is the host's."}, {"member": "Ag", "note": "None is counted, though there may be one, in each method."}, {"member": "Ta", "note": "None is counted, though there may be one, in r²SCAN. It isn't settled in HSE06 and DD-RSH-CAM. It was also given starting structures that our other runs suggested, which other members may have lacked. At a charge of +5 and +3 it has taken one Ge's site in r²SCAN, so the atom without a site is the host's."}, {"member": "W", "note": "None is counted, though there may be one, in r²SCAN and DD-RSH-CAM. It isn't settled in HSE06. It was also given starting structures that our other runs suggested, which other members may have lacked. At a charge of +6, +5, +4, +3 and +2 it has taken one Ge's site in r²SCAN, so the atom without a site is the host's."}, {"member": "Pt", "note": "None is counted, though there may be one, in each method. It was also given starting structures that our other runs suggested, which other members may have lacked. At a charge of +4 it has taken one Ge's site in r²SCAN, so the atom without a site is the host's."}, {"member": "Au", "note": "None is counted, though there may be one, in each method. It was also given starting structures that our other runs suggested, which other members may have lacked. At a charge of +5 it has taken one Ge's site in r²SCAN, so the atom without a site is the host's."}], "agreement": {"margin": 0.05, "all methods": {"on_each_member's_sign": {"agree": 3, "disagree": 0}, "on_each_pair's_order": {"agree": 3, "disagree": 0}}, "HSE06 against r²SCAN": {"on_each_member's_sign": {"agree": 3, "disagree": 0}, "on_each_pair's_order": {"agree": 3, "disagree": 0}, "mean_difference": 0.147, "mean_absolute_difference_as_percent_of_the_mean_size": 5.5, "mean_absolute_difference_in_changes_between_members_as_percent_of_their_mean_size": 23.9}, "DD-RSH-CAM against r²SCAN": {"on_each_member's_sign": {"agree": 3, "disagree": 0}, "on_each_pair's_order": {"agree": 3, "disagree": 0}, "mean_difference": 1.37, "mean_absolute_difference_as_percent_of_the_mean_size": 47.1, "mean_absolute_difference_in_changes_between_members_as_percent_of_their_mean_size": 29.2}}}, {"quantity": "formation energy from the elements at 0 K, with the Fermi level in mid-gap, in eV", "methods_and_checks": ["The guest comes from its element at 0 K, and any atom that it replaces returns to its own, so no compound limits their chemical potentials. The Fermi level is in the middle of HSE06's gap, and each method has its own lowest charge there. The elements have r²SCAN's structures and magnetic orders in each method, but for weak moments and moves worth under 0.05 eV, and any change that r²SCAN found in a larger supercell is added in each. Unless it's noted otherwise, the r²SCAN and rev-vdW-DF2 values are VASP's, shifted by our DFT code's difference from it on single points in r²SCAN. The HSE06 value comes from the same code and supercells as its levels, with no dispersion forces. The rev-vdW-DF2 value comes from single points in VASP on r²SCAN's structures and spins, at each charge within 0.5 eV of the lowest in r²SCAN. HSE06's and rev-vdW-DF2's formation energies haven't been checked against measurements."], "members": [{"member": "H", "r²SCAN": -0.31, "HSE06": -0.38, "rev-vdW-DF2": -0.34}, {"member": "Li", "r²SCAN": -1.8, "HSE06": -1.77, "rev-vdW-DF2": -1.78}, {"member": "B", "note": "The shift of VASP's values is 0.28 eV downwards.", "r²SCAN": -1.39, "rev-vdW-DF2": -1.57}, {"member": "C", "note": "The charge in mid-gap is +2 in r²SCAN, +4 in HSE06, +4 in rev-vdW-DF2. The shift of VASP's values is 0.34 eV downwards.", "r²SCAN": 3.89, "HSE06": 3.59, "rev-vdW-DF2": 3.46}, {"member": "N", "note": "The charge in mid-gap is 0 in r²SCAN, 0 in HSE06, +1 in rev-vdW-DF2.", "r²SCAN": 6.42, "HSE06": 6.45, "rev-vdW-DF2": 6.41}, {"member": "F", "note": "The shift of VASP's values is 0.21 eV downwards. At a charge of +2 and +1 it has taken one O's site in r²SCAN, so the atom without a site is the host's.", "r²SCAN": 2.69, "HSE06": 2.74, "rev-vdW-DF2": 2.73}, {"member": "Na", "r²SCAN": 1.29, "HSE06": 1.5, "rev-vdW-DF2": 1.43}, {"member": "Mg", "r²SCAN": -1.56, "HSE06": -1.47, "rev-vdW-DF2": -1.44}, {"member": "Al", "note": "The shift of VASP's values is 0.26 eV downwards.", "r²SCAN": -2.56, "HSE06": -2.57, "rev-vdW-DF2": -2.46}, {"member": "Si", "note": "The shift of VASP's values is 0.50 eV downwards.", "r²SCAN": -1.17, "HSE06": -1.47, "rev-vdW-DF2": -1.08}, {"member": "P", "note": "The shift of VASP's values is 0.51 eV downwards.", "r²SCAN": 1.93, "HSE06": 1.42, "rev-vdW-DF2": 1.92}, {"member": "Cl", "note": "The shift of VASP's values is 0.46 eV downwards. It was also given starting structures that our other runs suggested, which other members may have lacked. At a charge of +1 it has taken one O's site in r²SCAN, so the atom without a site is the host's.", "r²SCAN": 7.5, "HSE06": 7.5, "rev-vdW-DF2": 7.4}, {"member": "Ar", "note": "The charge in mid-gap is +2 in r²SCAN, +2 in HSE06, 0 in rev-vdW-DF2. The shift of VASP's values is 0.49 eV downwards. At a charge of +2 it has taken one O's site in r²SCAN, so the atom without a site is the host's. Its charges are probably the host's.", "r²SCAN": 11.14, "HSE06": 11.13, "rev-vdW-DF2": 10.59}, {"member": "K", "note": "The shift of VASP's values is 0.24 eV downwards.", "r²SCAN": 6.39, "HSE06": 6.56, "rev-vdW-DF2": 6.06}, {"member": "Ti", "note": "HSE06's value rests on elemental Ti, and a hybrid is poorly suited to a metal with partly filled d bands. The shift of VASP's values is 0.80 eV downwards. It was also given starting structures that our other runs suggested, which other members may have lacked. At a charge of +4, +2 and +1 it has taken one Ge's site in r²SCAN, so the atom without a site is the host's.", "r²SCAN": -2.27, "HSE06": -2.47, "rev-vdW-DF2": -1.92}, {"member": "Cr", "note": "HSE06's value rests on elemental Cr, and a hybrid is poorly suited to a magnetic metal. The shift of VASP's values is 0.36 eV downwards.", "r²SCAN": 0.02, "HSE06": -0.17, "rev-vdW-DF2": 0.55}, {"member": "Mn", "note": "HSE06's value rests on elemental Mn, and a hybrid is poorly suited to a magnetic metal. The shift of VASP's values is 0.44 eV downwards.", "r²SCAN": 0.85, "HSE06": 0.57, "rev-vdW-DF2": 1.41}, {"member": "Fe", "note": "HSE06's value rests on elemental Fe, and a hybrid is poorly suited to a magnetic metal. The shift of VASP's values is 0.27 eV downwards. It has no larger supercell.", "r²SCAN": 2.29, "HSE06": 1.57, "rev-vdW-DF2": 2.27}, {"member": "Co", "note": "The charge in mid-gap is +2 in r²SCAN, +2 in HSE06, +3 in rev-vdW-DF2. HSE06's value rests on elemental Co, and a hybrid is poorly suited to a magnetic metal. The shift of VASP's values is 0.31 eV downwards.", "r²SCAN": 1.94, "HSE06": 1.19, "rev-vdW-DF2": 2.19}, {"member": "Cu", "note": "The shift of VASP's values is 0.31 eV downwards.", "r²SCAN": 2.91, "HSE06": 2.73, "rev-vdW-DF2": 3.15}, {"member": "Zn", "note": "The shift of VASP's values is 0.34 eV downwards.", "r²SCAN": 1.5, "HSE06": 1.53, "rev-vdW-DF2": 1.69}, {"member": "As", "note": "The charge in mid-gap is +3 in r²SCAN, +3 in HSE06, +5 in rev-vdW-DF2. The shift of VASP's values is 0.51 eV downwards. At a charge of +5 it has taken one Ge's site in r²SCAN, so the atom without a site is the host's.", "r²SCAN": 4.81, "HSE06": 4.65, "rev-vdW-DF2": 4.93}, {"member": "Mo", "note": "The charge in mid-gap is +4 in r²SCAN, +5 in rev-vdW-DF2. The shift of VASP's values is 0.74 eV downwards. It was also given starting structures that our other runs suggested, which other members may have lacked. At a charge of +5 and +4 it has taken one Ge's site in r²SCAN, so the atom without a site is the host's.", "r²SCAN": 1.94, "rev-vdW-DF2": 2.33}, {"member": "Ru", "note": "The shift of VASP's values is 0.41 eV downwards. It was also given starting structures that our other runs suggested, which other members may have lacked. At a charge of +5 and +4 it has taken one Ge's site in r²SCAN, so the atom without a site is the host's.", "r²SCAN": 4.35, "rev-vdW-DF2": 4.46}, {"member": "Pd", "note": "HSE06's value rests on elemental Pd, and a hybrid is poorly suited to a metal with partly filled d bands. The shift of VASP's values is 0.40 eV downwards. It was also given starting structures that our other runs suggested, which other members may have lacked. At a charge of +4 it has taken one Ge's site in r²SCAN, so the atom without a site is the host's.", "r²SCAN": 5.8, "HSE06": 5.5, "rev-vdW-DF2": 5.74}, {"member": "Ag", "note": "The shift of VASP's values is 0.30 eV downwards.", "r²SCAN": 6.64, "HSE06": 6.71, "rev-vdW-DF2": 6.46}, {"member": "Ta", "note": "The shift of VASP's values is 0.78 eV downwards. It was also given starting structures that our other runs suggested, which other members may have lacked. At a charge of +5 and +3 it has taken one Ge's site in r²SCAN, so the atom without a site is the host's.", "r²SCAN": -1.23, "rev-vdW-DF2": -0.94}, {"member": "W", "note": "The shift of VASP's values is 0.95 eV downwards. It was also given starting structures that our other runs suggested, which other members may have lacked. At a charge of +6, +5, +4, +3 and +2 it has taken one Ge's site in r²SCAN, so the atom without a site is the host's.", "r²SCAN": 1.89, "rev-vdW-DF2": 1.99}, {"member": "Au", "note": "The charge in mid-gap is +2 in r²SCAN, +2 in HSE06, +1 in rev-vdW-DF2. The shift of VASP's values is 0.59 eV downwards. It was also given starting structures that our other runs suggested, which other members may have lacked. At a charge of +5 it has taken one Ge's site in r²SCAN, so the atom without a site is the host's.", "r²SCAN": 8.03, "HSE06": 8.13, "rev-vdW-DF2": 8.0}]}, {"quantity": "its charge with the Fermi level in mid-gap", "methods_and_checks": ["Each member is one guest atom in a supercell at one k-point, corrected for the cell's size, and usually by a larger cell in r²SCAN, which in narrow gaps has four. With VASP its structures were searched for in PBEsol and relaxed in r²SCAN, with rVV10 where that is named. The hybrids HSE06 and DD-RSH-CAM, in our DFT code, start mainly from those and from each other's, and r²SCAN's levels are set against HSE06's band edges, so the three aren't independent. Spin–orbit coupling is left out. Where an element has several sites, members may be on different ones. A value that isn't settled is left out, and the members' own records have further doubts. On 104 measured levels r²SCAN was 14% of the gap off on average, which passed our mark. It missed on 3d metals on a site and in Ge. On 105 measured levels HSE06 was 13% of the gap off on average, which passed our mark. It missed on 3d metals on a site, on interstitials and in Ge. On 98 measured levels DD-RSH-CAM was 16% of the gap off on average, which passed our mark. It missed on 3d metals on a site, on interstitials, in Ge, on single acceptors, on interstitial hydrogen and on 3d metals. The tests of the method as it's run here weren't blind: the calculation, and our rules for which values count, were refined after results on those cases had been seen, though nothing was fitted to them. In earlier blind tests against measurement, all three passed our mark on hydrogen and missed it on single donors, and r²SCAN passed it on 3d metals and missed it on single acceptors. In the tallies, a charge of 0 or two equal charges count as too close to tell."], "members": [{"member": "H", "r²SCAN": 1.0, "HSE06": 1.0, "DD-RSH-CAM": 1.0}, {"member": "Li", "r²SCAN": 1.0, "HSE06": 1.0, "DD-RSH-CAM": 1.0}, {"member": "B", "r²SCAN": 3.0, "HSE06": 3.0, "DD-RSH-CAM": 3.0}, {"member": "C", "r²SCAN": 2.0, "HSE06": 4.0, "DD-RSH-CAM": 4.0}, {"member": "N", "r²SCAN": 0.0, "HSE06": 0.0, "DD-RSH-CAM": 3.0}, {"member": "F", "note": "At a charge of +2 and +1 it has taken one O's site in r²SCAN, so the atom without a site is the host's.", "r²SCAN": 1.0, "HSE06": 1.0, "DD-RSH-CAM": 1.0}, {"member": "Na", "r²SCAN": 1.0, "HSE06": 1.0, "DD-RSH-CAM": 1.0}, {"member": "Mg", "r²SCAN": 2.0, "HSE06": 2.0, "DD-RSH-CAM": 2.0}, {"member": "Al", "r²SCAN": 3.0, "HSE06": 3.0, "DD-RSH-CAM": 3.0}, {"member": "Si", "r²SCAN": 4.0, "HSE06": 4.0, "DD-RSH-CAM": 4.0}, {"member": "P", "r²SCAN": 5.0, "HSE06": 5.0, "DD-RSH-CAM": 5.0}, {"member": "Cl", "note": "It was also given starting structures that our other runs suggested, which other members may have lacked. At a charge of +1 it has taken one O's site in r²SCAN, so the atom without a site is the host's.", "r²SCAN": 1.0, "HSE06": 1.0, "DD-RSH-CAM": 1.0}, {"member": "Ar", "note": "At a charge of +2 it has taken one O's site in r²SCAN, so the atom without a site is the host's. Its charges are probably the host's.", "r²SCAN": 2.0, "HSE06": 2.0, "DD-RSH-CAM": 2.0}, {"member": "K", "r²SCAN": 1.0, "HSE06": 1.0, "DD-RSH-CAM": 1.0}, {"member": "Ti", "note": "It was also given starting structures that our other runs suggested, which other members may have lacked. At a charge of +4, +2 and +1 it has taken one Ge's site in r²SCAN, so the atom without a site is the host's.", "r²SCAN": 4.0, "HSE06": 4.0, "DD-RSH-CAM": 4.0}, {"member": "Cr", "r²SCAN": 3.0, "HSE06": 3.0, "DD-RSH-CAM": 3.0}, {"member": "Mn", "r²SCAN": 3.0, "HSE06": 3.0, "DD-RSH-CAM": 3.0}, {"member": "Fe", "note": "It has no larger supercell.", "r²SCAN": 2.0, "HSE06": 2.0, "DD-RSH-CAM": 3.0}, {"member": "Co", "r²SCAN": 2.0, "HSE06": 2.0, "DD-RSH-CAM": 2.0}, {"member": "Cu", "r²SCAN": 2.0, "HSE06": 2.0, "DD-RSH-CAM": 2.0}, {"member": "Zn", "r²SCAN": 2.0, "HSE06": 2.0, "DD-RSH-CAM": 2.0}, {"member": "As", "note": "At a charge of +5 it has taken one Ge's site in r²SCAN, so the atom without a site is the host's.", "r²SCAN": 3.0, "HSE06": 3.0, "DD-RSH-CAM": 5.0}, {"member": "Mo", "note": "It was also given starting structures that our other runs suggested, which other members may have lacked. At a charge of +5 and +4 it has taken one Ge's site in r²SCAN, so the atom without a site is the host's.", "r²SCAN": 4.0}, {"member": "Ru", "note": "It was also given starting structures that our other runs suggested, which other members may have lacked. At a charge of +5 and +4 it has taken one Ge's site in r²SCAN, so the atom without a site is the host's.", "r²SCAN": 2.0, "DD-RSH-CAM": 4.0}, {"member": "Pd", "note": "It was also given starting structures that our other runs suggested, which other members may have lacked. At a charge of +4 it has taken one Ge's site in r²SCAN, so the atom without a site is the host's.", "r²SCAN": 2.0, "HSE06": 2.0, "DD-RSH-CAM": 2.0}, {"member": "Ag", "r²SCAN": 1.0, "HSE06": 1.0, "DD-RSH-CAM": 2.0}, {"member": "Ta", "note": "It was also given starting structures that our other runs suggested, which other members may have lacked. At a charge of +5 and +3 it has taken one Ge's site in r²SCAN, so the atom without a site is the host's.", "r²SCAN": 5.0, "DD-RSH-CAM": 5.0}, {"member": "W", "note": "It was also given starting structures that our other runs suggested, which other members may have lacked. At a charge of +6, +5, +4, +3 and +2 it has taken one Ge's site in r²SCAN, so the atom without a site is the host's.", "r²SCAN": 5.0, "DD-RSH-CAM": 5.0}, {"member": "Au", "note": "It was also given starting structures that our other runs suggested, which other members may have lacked. At a charge of +5 it has taken one Ge's site in r²SCAN, so the atom without a site is the host's.", "r²SCAN": 2.0, "HSE06": 2.0, "DD-RSH-CAM": 2.0}], "agreement": {"all methods": {"on_each_member's_sign": {"agree": 27, "disagree": 0, "too_close_to_tell": 1}, "on_each_pair's_order": {"agree": 250, "disagree": 25, "too_close_to_tell": 103}}, "DD-RSH-CAM against r²SCAN": {"on_each_member's_sign": {"agree": 27, "disagree": 0, "too_close_to_tell": 1}, "on_each_pair's_order": {"agree": 251, "disagree": 24, "too_close_to_tell": 103}, "mean_difference": 0.393, "mean_absolute_difference_as_percent_of_the_mean_size": 16.9, "mean_absolute_difference_in_changes_between_members_as_percent_of_their_mean_size": 45.8}, "HSE06 against r²SCAN": {"on_each_member's_sign": {"agree": 24, "disagree": 0, "too_close_to_tell": 1}, "on_each_pair's_order": {"agree": 225, "disagree": 5, "too_close_to_tell": 70}, "mean_difference": 0.08, "mean_absolute_difference_as_percent_of_the_mean_size": 3.8, "mean_absolute_difference_in_changes_between_members_as_percent_of_their_mean_size": 12.4}}}, {"quantity": "the distance from the guest to its nearest atom at that charge, in Å", "methods_and_checks": ["It is VASP's, in the first supercell, after a search in PBEsol, and wasn't checked against measurement. Each functional relaxes from the last one's structure, and stops once it's predicted to gain under 8 meV more (16 in r²SCAN, after its first step), so distances may be a few hundredths of an Å off its own minimum, or still the last one's."], "members": [{"member": "H", "r²SCAN": 1.01}, {"member": "Li", "r²SCAN": 1.76}, {"member": "B", "r²SCAN": 1.49}, {"member": "C", "r²SCAN": 1.42}, {"member": "N", "r²SCAN": 1.3}, {"member": "F", "note": "At a charge of +2 and +1 it has taken one O's site in r²SCAN, so the atom without a site is the host's.", "r²SCAN": 1.87}, {"member": "Na", "r²SCAN": 1.93}, {"member": "Mg", "r²SCAN": 1.84}, {"member": "Al", "r²SCAN": 1.75}, {"member": "Si"}, {"member": "P", "r²SCAN": 1.52}, {"member": "Cl", "note": "It was also given starting structures that our other runs suggested, which other members may have lacked. At a charge of +1 it has taken one O's site in r²SCAN, so the atom without a site is the host's.", "r²SCAN": 2.2}, {"member": "Ar", "note": "At a charge of +2 it has taken one O's site in r²SCAN, so the atom without a site is the host's. Its charges are probably the host's.", "r²SCAN": 2.25}, {"member": "K", "r²SCAN": 2.14}, {"member": "Ti", "note": "It was also given starting structures that our other runs suggested, which other members may have lacked. At a charge of +4, +2 and +1 it has taken one Ge's site in r²SCAN, so the atom without a site is the host's.", "r²SCAN": 1.9}, {"member": "Cr", "r²SCAN": 1.85}, {"member": "Mn", "r²SCAN": 1.8}, {"member": "Fe", "note": "It has no larger supercell.", "r²SCAN": 1.86}, {"member": "Co", "r²SCAN": 1.81}, {"member": "Cu", "r²SCAN": 1.81}, {"member": "Zn", "r²SCAN": 1.85}, {"member": "As", "note": "At a charge of +5 it has taken one Ge's site in r²SCAN, so the atom without a site is the host's.", "r²SCAN": 1.74}, {"member": "Mo", "note": "It was also given starting structures that our other runs suggested, which other members may have lacked. At a charge of +5 and +4 it has taken one Ge's site in r²SCAN, so the atom without a site is the host's.", "r²SCAN": 1.97}, {"member": "Ru", "note": "It was also given starting structures that our other runs suggested, which other members may have lacked. At a charge of +5 and +4 it has taken one Ge's site in r²SCAN, so the atom without a site is the host's.", "r²SCAN": 1.97}, {"member": "Pd", "note": "It was also given starting structures that our other runs suggested, which other members may have lacked. At a charge of +4 it has taken one Ge's site in r²SCAN, so the atom without a site is the host's.", "r²SCAN": 1.91}, {"member": "Ag", "r²SCAN": 2.1}, {"member": "Ta", "note": "It was also given starting structures that our other runs suggested, which other members may have lacked. At a charge of +5 and +3 it has taken one Ge's site in r²SCAN, so the atom without a site is the host's.", "r²SCAN": 1.95}, {"member": "W", "note": "It was also given starting structures that our other runs suggested, which other members may have lacked. At a charge of +6, +5, +4, +3 and +2 it has taken one Ge's site in r²SCAN, so the atom without a site is the host's.", "r²SCAN": 1.93}, {"member": "Au", "note": "It was also given starting structures that our other runs suggested, which other members may have lacked. At a charge of +5 it has taken one Ge's site in r²SCAN, so the atom without a site is the host's.", "r²SCAN": 1.94}]}]}